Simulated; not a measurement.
{"formula": "NaLi2TlBr6", "space_group": "R3", "property": "band gap", "method": {"name": "HSE06, without phonons or spin–orbit coupling, but for the values that name the coupling", "program": "dft", "known_error": "In our tests on 150 semiconductors to which it gave 1 to 4 eV, HSE06 missed the measured gap by 0.3 eV on average, and was up to about 1 eV too narrow in ionic ones."}, "notes": ["HSE06's band edges were sought on its k-mesh, at points where the ground state's bands lie at or near their edges, and where its own levels pointed to a narrower gap. So a place that symmetry doesn't fix is usually taken from those bands, and is only rough.", "The change that spin–orbit coupling makes to the gap is from HSE06 made self-consistent with it.", "In our tests on 16 gaps under 4 eV, HSE06 with the coupling was 0.2 eV narrower than measured on average, and it can be 1 eV narrower in an ionic crystal.", "Coordinates of k are in the reciprocal axes of the conventional cell."], "structure": {"cell": {"a": 6.924, "c": 19.077}, "sites": [["Na", "3a", 0, 0, 0], ["Li", "3a", 0, 0, 0.1955], ["Li", "3a", 0, 0, 0.6972], ["Tl", "3a", 0, 0, 0.5091], ["Br", "9b", 0.0161, 0.3419, 0.7716], ["Br", "9b", 0.0411, 0.6993, 0.2697]], "relaxed_in": "r²SCAN+rVV10", "starting_structure": "a calculated one from the Alexandria database"}, "values": {"band_gap_eV": 2.58, "gap_type": "indirect", "valence_top_at": "near k = (0.27, −0.13, 0.05)", "conduction_bottom_at": "Γ", "least_direct_gap_eV": 2.62, "least_direct_gap_at": "Γ", "band_gap_with_spin_orbit_eV": 2.46, "gap_type_with_spin_orbit": "indirect, but nearly direct", "least_direct_gap_with_spin_orbit_eV": 2.48}, "ground_state": {"method": "r²SCAN+rVV10", "program": "dft", "energy_above_hull_meV_per_atom": 19, "band_gap_eV": 1.94, "band_gap_with_spin_orbit_eV": 1.84, "magnetic_order": "none"}, "notes_on_the_results": {"notes": ["At their nearest, the two edges' k-points lie 0.24 Å⁻¹ apart."]}, "run_times": {"this_property": ["HSE06 single point with band energies, 2 runs (10 atoms): 19 s (16 k-points, bands at 2 k-points) and 34 s (50 k-points, bands at 5 k-points) on 16 vCPUs (Intel Xeon).", "HSE06+SOC single point with band energies (10 atoms, 16 k-points, bands at 2 k-points): 92 s on 16 vCPUs (Intel Xeon).", "Together these used 39 vCPU-minutes."]}}